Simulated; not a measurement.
{"formula": "Fe2AlB2", "space_group": "Cmmm", "property": "surface energy and work function", "of": {"face": "(0 1 0)", "terminations": ["Fe, with B at 0.64 Å beneath it as cut", "Al, with Fe at 1.61 Å beneath it as cut"]}, "method": {"name": "r²SCAN on a slab", "program": "dft", "known_error": "In our r²SCAN tests on four faces of Fe and Ni, work functions were 0.25 to 1.0 eV too low, and Fe's mean surface energy matched measurement; other magnets' are untested."}, "notes": ["The slab was started in the crystal's magnetic order, and no other was tried at the face.", "The surface stress is rough: in our test on one face of a metal, it went from 0.8 to 1.9 N/m with the mesh and the thickness.", "The moments are sizes, for each element's outermost atoms, however deep those lie. Each is within a sphere whose radius is about 0.4 of its atom's shortest bond, so a change in that bond at the face changes the value by that alone.", "The cut breaks 48.3 Fe–Al (2.59 Å) and 12.1 Al–B (2.25 Å) bonds per nm², for the two new faces together.", "The slab's two sides differ, so its energy and stress are their means, and any pair of numbers is in the order of the terminations.", "The slab is bare and stoichiometric. A learned potential (PET-OMat) chose its cut and starting positions, from which r²SCAN relaxed it, with its middle held. A reconstruction may have been missed, and no other thickness was tried.", "The remaining notes are on the crystal's structure and ground state.", "r²SCAN can give a metal moments that are too large, or that the real one lacks, and can choose the wrong order."], "structure": {"cell": {"a": 2.89, "b": 10.94, "c": 2.864}, "sites": [["Fe", "4i", 0, 0.1472, 0], ["Al", "2c", 0.5, 0, 0.5], ["B", "4j", 0, 0.2943, 0.5]], "relaxed_in": "r²SCAN", "starting_structure": "a measured one from the Crystallography Open Database", "slab": {"atoms": 10, "thickness_A": 10.9, "surface_cell": {"a": 2.86, "b": 2.89, "gamma": 90.0}}}, "values": {"mean_surface_energy_J_per_m2": 2.35, "work_function_eV": [4.27, 4.01], "mean_tensile_surface_stress_averaged_over_directions_N_per_m": 1.8, "outer_atoms_move_out_from_slab_middle_A": [{"Fe": -0.09}, {"Al": 0.01}], "moment_within_spheres_of_topmost_atoms_μB": [{"Fe": 1.97}, {"Fe": 1.69}], "their_moment_within_spheres_in_the_crystal_μB": [{"Fe": 1.56}, {"Fe": 1.56}]}, "ground_state": {"method": "r²SCAN", "program": "dft", "energy_above_hull_meV_per_atom": 0, "magnetic_order": "ferromagnetic"}, "notes_on_the_results": {"notes": ["Another cut of this face gives 2.42 J/m²."]}, "run_times": {"this_property": ["The learned potential PET-OMat, first guess at the structure, which DFT may not use (5 atoms): 12 s on 4 vCPUs (Intel Xeon).", "The learned potential PET-OMat, screening and relaxations of candidate slabs, 3 runs (at most 96 atoms): from 39 s (1 face) to 2.8 min (13 faces) on 16 vCPUs (AMD EPYC), summing to 4.5 min.", "r²SCAN relaxation in a fixed cell, 6 runs (spin-polarised, cell with vacuum): from 46 s (10 atoms, 169 k-points, 5 steps) to 8.8 min (30 atoms, 63 k-points, 6 steps) on 16 vCPUs (AMD EPYC), summing to 25 min.", "r²SCAN single point, 11 runs (spin-polarised): from 16 s (5 atoms, 4,370 k-points) to 3.9 min (20 atoms, 190 k-points, cell with vacuum) on 16 vCPUs, summing to 12 min.", "Together these used 11 vCPU-hours.", "These runs were for 6 cuts of its faces together."]}}